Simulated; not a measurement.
{"film": "WSi2", "face": "tetragonal WSi₂(112)", "precursor": "WOCl4", "co_reactants": ["SiCl4", "H2"], "about": "A calculated cycle of thermal atomic layer deposition (ALD), in growth on one face of the film itself, so it says nothing of nucleation on another material. Its values are calculated, and use a measurement only where they say so. The precursor and the process may never have been tried, and volatility wasn't calculated. * marks an adsorbed species, (g) a gas and (s) a solid. Formulas show which atoms are joined, and no multiple bonds.", "caveat": "In rev-vdW-DF2's tests of this slab with Cl, CO and an adatom, a finer k-mesh than the energies' moved an energy of adsorption by up to 0.005 eV (0.3%), a wider cell (where the site was the same) by 0.04 eV (2.4%), and more held layers by 0.09 eV (5.5%), where the percentages are of those energies' mean size. Its outer atoms shift off their symmetric places, in patterns that lie within 0.02 eV a cell of one another. The film is taken to be this form of the crystal, though it may grow in another, or be amorphous.", "series": ["Thermal ALD on tetragonal WSi₂(112) with SiCl4 and then H2, in which the metal's precursor changes", "Thermal ALD on tetragonal WSi₂(112) from WOCl4, in which the co-reactant changes", "Thermal ALD from WOCl4 and SiCl4 and then H2, in which the film or its face changes"], "conditions": "WOCl4 at 10 Pa for 2 s, then SiCl4 at 100 Pa for 10 s, then H2 at 100 Pa for 10 s, each followed by 5 s in vacuum.", "method": {"slab": "The slab was cut from the crystal at rev-vdW-DF2's lattice (a = 3.226, c = 7.858 Å), and is 8.4 Å thick, with its lowest 57% of atoms held and Si outermost. In rev-vdW-DF2 it had the lowest surface energy of 19 endings of 9 low-index faces that aren't polar, each in its smallest cell, at chemical potentials midway between those of the film's equilibria with its two neighbouring solids.", "dft": "Plane-wave PAW DFT in our DFT code. Each adsorbed fragment and each step was calculated alone on a slab about 11 to 14 Å wide. Learned potentials proposed poses and paths, and rev-vdW-DF2 gave the structures and the adsorbates' harmonic vibrations. r²SCAN+rVV10, optB88-vdW and RPBE are single points on those. optB88-vdW is close kin to rev-vdW-DF2, so their agreement shows little. RPBE has no dispersion, and can leave a molecule unbound on those structures, which acts as a false barrier to its landing, so its kinetics means little for bulky precursors.", "network": "The steps were listed by rule: the loss of each ligand, the scissions of small fragments, chosen transfers of H and of ligands, and the ways to volatile products. A step outside that list may be faster. A metal complex or silane that any of our cycles doses is taken only in the pose in which it lands, even where a step makes it on the face. Some have a form that is lower by 0.2 to about 2 eV, so such a step can be far too slow.", "rates": "Harmonic transition-state theory, on the adsorbates' own modes less a saddle's lowest, with those under 50 cm⁻¹ raised to that, and ideal gases with their full entropy. There's no tunnelling, and equivalent paths count once. Diffusion and a molecule's landing in its adsorbed state are assumed to have no barrier. An atom joins or leaves a solid, with no barrier, as a bare adatom. On a flat face a lone one usually lies well above the solid, so the last ligand may leave more easily at a real step or island. A metal atom can also do so with one of the face's O, as at a kink, and in a further run with one halogen. Either can give etching, which may or may not be real. Where DFT's layers of a compound film's own elements, or of Al or Zn, gather into islands, atoms also pass straight between those and the solids, which can speed etching as well as growth, though a step's values are a lone adatom's. Other atoms first have to leave theirs.", "simulation": "Our own mean-field rate equations, with 15 sites a nm² and nothing fitted to measurements, ran from the clean face for up to 100 cycles. Residues can go on building up for thousands, so even a growth that isn't marked as still changing may later fall, or stop. By-products never return, one with a metal, Si or B but no C or H leaves no faster than its vapour pressure in that functional allows (where it isn't also a reactant, and the calculated solids and 100 Pa of O2 can make it up; RPBE's is often many powers of ten above the others', and can give false etching), and the face keeps its structure. In a cycle, residues stay on top and block the face, and a solid that their chemical potentials favour is only noted. The precursor was also run by itself, on the steps that all its cycles on this face share, and once more with its metal's carbides, nitrides, oxides and phosphides free to grow and one atomic layer of the film within reach. Any carbon of its own can also become graphite, with no barrier, in a third such run, and in no other. In those three its own O, and its N except on a nitride, are crowded as its other fragments are. No other solid has a surface of its own, so the model can miss the growth of an oxide that ends a real window. The cycles ended sooner only where they repeated exactly, or were very slow to integrate. Any others are marked as still changing if their deposit varied by over 5% plus 0.005 atoms a nm² in the last 30, unless they swing. A swing's mean can depend on the time steps. The metal and each calculated compound of the film's two elements can grow, with no barrier to nucleation or to mixing, though a bare metal atom reaches a compound only through its pure solid, and one atomic layer of the earlier film can react in each cycle, or in the whole of a reactant's run by itself. Many windows rest on that depth. Si or B that nothing takes up stays adsorbed, so its dose limits itself by assumption. Bare foreign adatoms that are under 1e-20 a site name no solid, unless the face also holds islands of them, or bare carbon chains.", "crowding": "A fragment's binding weakens as in DFT's layers of it, or of one with the same two or more atoms other than H, and steeply beyond the densest, which a small cell can make too sharp for a large ligand. Any other, and NH3, is raised by the layer's spreading pressure times its van der Waals footprint, and if it's volatile by at most its binding. Any attraction in DFT's layers is left out, unless single atoms gather into islands. A gas with a calculated vapour pressure counts as volatile above 1e-4 Pa, a sharp switch that can itself start or stop the growth. Only this cycle's own layers lend their curves, so another cycle on this face may crowd the same fragment differently. A molecule that may lie on top of the layer takes almost no room, so one that evaporates slowly can pile up past a layer. A metal complex's saddle is raised as its reactants are, and any other by the mean of its two sides. There are no hydrogen bonds between unlike species, so NH3 and H2O are hindered too much. In 5678 of our rev-vdW-DF2 calculations of a fragment or a saddle in a layer of another, made after this rule was chosen, the mean rise was 0.52 eV, and 0.80 eV by this rule, whose mean error was 0.50 eV (77% of the rises' mean size). 40% of those layers were of O, CO, Cl or F, and 75% on pure metals. A full layer can jam, since a step's products need their whole size in it, which can give a false lack of growth. Growth can be very sensitive to those sizes: making one residue 7% smaller cut one cycle's a hundredfold, and giving fragments that differ only in H their own sizes, in place of one, moved some onsets by over 200 K, in several functionals alike. The model also assumes that H crowds only H, that bare metal atoms crowd only each other, that a co-reactant's own O, N, halogen, Si, B, Al or Zn species crowd only each other (but for O beside a halide or oxide precursor), and that all the rest crowd each other. In DFT's layers those groups do crowd each other. The assumption stands in for a real layer's defects and for reactions on top of it, so the groups' amounts can add up to more than a real face holds. One further run has a single group."}, "checks_against_measurements": ["This model missed our pass mark against published processes (70% of each outcome right, and temperatures within 50 K, better than guessing their median and 75% in order). So did an earlier version, whose cases guided its changes. It ran at its own doses, on flat faces, and is fitted to no case, but wasn't built blind to any. Growth counted, self-limited or not, at any temperature that the paper tried, unless one foreign solid stayed favoured. The figures are rev-vdW-DF2's. Its new cases are too few for a pass. Of 6 processes that grew the metal, it grew it in 3, but all of those are just old cases with one more dose. In 6 that grew an oxide or a nitride, it grew no metal, but nothing else either. For 7 precursors, its temperatures of decomposition were a mean 219 K from the published ones (42% of the absolute temperature; +162 K with its sign), or 120 K (23%; +40 K) if their carbon can become graphite, against 85 K for guessing their median. Many of the published ones are only upper bounds, and one is disputed. On the old cases, which are no test of the changes, it grew the metal in 19 of the 24 that did (RPBE in 4, and rev-vdW-DF2 in 2 if every adsorbate crowds every other), and wrongly in 3 of the 11 that didn't. It was off by 78 K (16%; +58 K) in 18 lowest reported temperatures of growth, against 47 K for guessing, and by 267 K (50%; +255 K) in 8 of decomposition, or 126 K (24%; +37 K) with graphite, against 86 K. Temperatures outside 50 to 650 °C count as those ends, and without graphite 9 of the 15 precursors didn't decompose below 650 °C. Most of the processes that grew the metal burn the ligands of Ru, Rh or Ir, and none confirms the model's growth from a chloride, or of a silicide or an aluminide.", "Against the tabulated enthalpies of 26 whole reactions of 12 precursors (halides, carbonyls and RuO₄), for each molecule of precursor, the mean absolute error was 1.57 eV (47% of the mean size) in rev-vdW-DF2, 1.59 (47%) in r²SCAN+rVV10, 1.94 (57%) in optB88-vdW and 1.76 (52%) in RPBE. Every one was too far uphill in every method, so the methods' spread doesn't show this error. VASP repeated three of them in all but RPBE, and was a further 0.05 to 0.36 eV uphill (2% to 13% of the error). In rev-vdW-DF2, 93 differences between them of over 0.3 eV (5.1 on average) were 15% off, and 95% had the right sign. So rev-vdW-DF2 missed our pass mark (0.5 eV and 15%). For 3 that burn two precursors' ligands, the mean absolute error was 5.53 eV (8.9% of the mean size) in rev-vdW-DF2, 4.46 (7.1%) in r²SCAN+rVV10, 5.67 (9.1%) in optB88-vdW and 4.88 (7.8%) in RPBE. So rev-vdW-DF2 missed our pass mark (the same).", "Against 15 barriers of small molecules on Ru, Rh, Ir and NiAl, derived from measurements (three are those of functionals that match molecular beams, one of them RPBE), the mean absolute error was 0.41 eV (46% of the mean size) in rev-vdW-DF2, 0.50 (55%) in r²SCAN+rVV10, 0.35 (39%) in optB88-vdW and 0.16 (18%) in RPBE. On average rev-vdW-DF2 put the 7 from the gas 0.56 eV (77%) too low, the 5 splittings on the surface 0.29 eV (31%) too low and the 3 recombinations 0.28 eV (22%) too high. In rev-vdW-DF2, 29 differences between them of over 0.2 eV (0.87 on average) were 58% off, and 86% had the right sign. So rev-vdW-DF2 missed our pass mark (0.2 eV and 25%, with differences under 50% off and 85% right in sign). RPBE met it. Trends between faces are barely tested. No measured case had a halogen, a precursor or a large ligand, or was on Mo or a silicide.", "Against 9 binding energies of H, O and small molecules on Ru, Rh and Ir, derived from measurements, the mean absolute error was 0.33 eV (29% of the mean size) in rev-vdW-DF2, 0.49 (43%) in r²SCAN+rVV10, 0.33 (29%) in optB88-vdW and 0.29 (25%) in RPBE. In rev-vdW-DF2, all of them were too strong. RPBE's error is mostly that of NH₃ and two alkanes, which it binds too weakly or not at all. In rev-vdW-DF2, 7 differences between them of over 0.2 eV (0.61 on average) were 25% off, and 100% had the right sign. So rev-vdW-DF2 missed our pass mark (0.2 eV and 25%, with differences under 50% off and 85% right in sign). Trends between faces are barely tested. No measured case had a halogen, a precursor or a large ligand, or was on Mo or a compound."], "this_network": {"fragments": 47, "steps": {"with a saddle": 66, "with no saddle on their lowest proposed path": 4, "with an estimated top": 3, "dropped, since a fragment of theirs falls apart by itself": 2}, "layers": 9}, "how_steps_are_given": "Each functional's list is the reaction energy and the barrier (electronic, in eV), and log10 of the rate constant per second at 200, 300 and 400 °C. All are for the bare face, and count from reactants that lie apart, so crowding changes them. A rate is the constant times each reactant's coverage, and a landing's is for one site at its dose's pressure. The bonds and the prefactor are rev-vdW-DF2's, and the prefactor goes with the electronic barrier at 300 °C. The lists of fastest steps rank only scissions, chosen transfers and desorption, and not additions or most other reverse steps, which may be faster.", "cycle": {"simulation": "rev-vdW-DF2's at 400 °C", "outcome": "etching", "route": "A closed route for one unit of film, which doesn't run at any useful rate. It's pieced together from the commonest steps in any of that simulation's cycles, with a preference for taking up a co-reactant and for ordinary by-products.", "net": {"reaction": "WOCl4(g) + 2 SiCl4(g) + 7 H2(g) → WSi2(s) + 12 HCl(g) + H2O(g)", "electronic energy, and free energy at 200, 300 and 400 °C with each gas at 1 bar, in eV": {"rev-vdW-DF2": [6.29, 4.1, 3.6, 3.11], "r²SCAN+rVV10": [6.5, 4.31, 3.82, 3.33], "optB88-vdW": [7.3, 5.11, 4.61, 4.12], "RPBE": [5.8, 3.61, 3.11, 2.62]}, "agreement": "The functionals agree on the sign at 300 °C, where they differ by up to 1.50 eV, or 40% of its mean size.", "by_other_methods": {"about": "Enthalpy at 298 K, partly from measurement. The gases and the solid's free atoms are in each method, in Gaussians, with rev-vdW-DF2's vibrations. The atoms condense by their elements' measured enthalpies of sublimation (CRC Handbook, 2000), and a compound forms from its elements in rev-vdW-DF2. It has no spin–orbit coupling, whose lowering of a heavy atom would put deposition further downhill. No rate or simulation uses it. Against the tabulated enthalpies of 12 reductions of gaseous halides and oxides by H₂, the mean absolute error was 0.46 eV (20% of the mean size) in ωB97M-V, 0.55 (23%) in ωB97M(2) and 0.35 (15%) in CCSD(T). So ωB97M-V missed our pass mark (0.5 eV and 15%). On the 26 reactions by which the slabs' methods were checked, the mean absolute error was 0.72 eV (21% of the mean size) in ωB97M-V, 0.85 (25%) in ωB97M(2) and 0.32 (9.4%) in CCSD(T). On the 3 that burn ligands, the mean absolute error was 1.68 eV (2.7% of the mean size) in ωB97M-V, 1.68 (2.7%) in ωB97M(2) and 0.32 (2.1%) in CCSD(T) (on the 1 that gave a value). No scored case had Rh or Ir.", "enthalpy_at_25_°C_eV": {"CCSD(T)": 5.32, "ωB97M-V": 5.25, "ωB97M(2)": 5.91}}}, "doses": [{"dose": "WOCl4", "sum": "WOCl4(g) → W(s) + 4 Cl* + O*", "steps": [{"step": "WOCl4(g) → WOCl4*", "rev-vdW-DF2": [-2.32, 0.0, 3.6, 3.6, 3.6], "r²SCAN+rVV10": [-2.55, 0.0, 3.6, 3.6, 3.6], "optB88-vdW": [-2.41, 0.0, 3.6, 3.6, 3.6], "RPBE": [-0.83, 0.0, 3.6, 3.6, 3.6]}, {"step": "WOCl4* → WOCl3* + Cl*", "rev-vdW-DF2": [-1.2, 0.36, 8.6, 9.3, 9.8], "r²SCAN+rVV10": [-1.39, 0.26, 9.7, 10.2, 10.5], "optB88-vdW": [-1.09, 0.34, 8.8, 9.4, 9.9], "RPBE": [0.36, 8.7, 9.3, 9.8], "bonds_at_the_saddle": "W–Cl 3.79 Å", "log10_prefactor": 12.5}, {"step": "WOCl3* → WOCl2* + Cl*", "rev-vdW-DF2": [-0.8, 0.05, 12.4, 12.5, 12.5], "r²SCAN+rVV10": [-1.02, 0.0, 13.0, 13.1, 13.1], "optB88-vdW": [-0.74, 0.1, 11.9, 12.0, 12.2], "RPBE": [-1.02, 0.05, 12.4, 12.5, 12.6], "bonds_at_the_saddle": "W–Cl 2.89 Å", "log10_prefactor": 13.0}, {"step": "WOCl2* → WOCl* + Cl*", "rev-vdW-DF2": [-1.01, 0.1, 11.6, 11.8, 12.0], "r²SCAN+rVV10": [-1.03, 0.1, 11.6, 11.8, 12.0], "optB88-vdW": [-1.03, 0.07, 12.0, 12.1, 12.2], "RPBE": [-1.34, 0.02, 12.5, 12.6, 12.6], "bonds_at_the_saddle": "W–Cl 3.07 Å", "log10_prefactor": 12.7}, {"step": "WOCl* → WO* + Cl*", "rev-vdW-DF2": [0.09, 0.54, 6.5, 7.5, 8.2], "r²SCAN+rVV10": [0.19, 0.59, 6.0, 7.1, 7.9], "optB88-vdW": [0.1, 0.56, 6.4, 7.4, 8.1], "RPBE": [-0.16, 0.54, 6.6, 7.6, 8.3], "bonds_at_the_saddle": "W–Cl 3.04 Å", "log10_prefactor": 12.3}, {"step": "WO* → W(s) + O*, as at a kink, with no saddle by assumption", "reaction_energy_eV": {"rev-vdW-DF2": -0.54, "r²SCAN+rVV10": -0.7, "optB88-vdW": -0.56, "RPBE": -0.1}}]}, {"dose": "SiCl4", "sum": "W(s) + 2 SiCl4(g) → WSi2(s) + 8 Cl*", "steps": [{"step": "SiCl4(g) → SiCl4*", "times": "2", "rev-vdW-DF2": [-0.41, 0.0, 4.8, 4.8, 4.7], "r²SCAN+rVV10": [-0.43, 0.0, 4.8, 4.8, 4.7], "optB88-vdW": [-0.52, 0.0, 4.8, 4.8, 4.7], "RPBE": [0.23, 0.23, -1.0, -0.3, 0.2]}, {"step": "SiCl4* → SiCl3* + Cl*", "times": "2", "rev-vdW-DF2": [-1.52, 0.43, 7.7, 8.5, 9.1], "r²SCAN+rVV10": [-1.64, 0.55, 6.5, 7.5, 8.2], "optB88-vdW": [-1.52, 0.43, 7.7, 8.5, 9.1], "RPBE": [-1.43, 0.76, 4.2, 5.6, 6.6], "bonds_at_the_saddle": "Cl–Si 2.20 Å", "log10_prefactor": 12.3}, {"step": "SiCl3* → SiCl2* + Cl*", "times": "2", "rev-vdW-DF2": [-0.4, 0.23, 10.1, 10.4, 10.7], "r²SCAN+rVV10": [-0.46, 0.26, 9.7, 10.2, 10.5], "optB88-vdW": [-0.33, 0.35, 8.8, 9.4, 9.8], "RPBE": [-0.19, 0.62, 5.8, 7.0, 7.8], "bonds_at_the_saddle": "Si–Cl 2.60 Å", "log10_prefactor": 12.4}, {"step": "SiCl2* → SiCl* + Cl*", "times": "2", "rev-vdW-DF2": [-0.26, 0.29, 9.4, 10.0, 10.4], "r²SCAN+rVV10": [-0.29, 0.36, 8.8, 9.4, 9.9], "optB88-vdW": [-0.25, 0.33, 9.1, 9.7, 10.1], "RPBE": [-0.37, 0.32, 9.1, 9.7, 10.1], "bonds_at_the_saddle": "Cl–Si 2.30 Å", "log10_prefactor": 12.6}, {"step": "SiCl* → Cl* + Si*", "times": "2", "rev-vdW-DF2": [-0.58, 0.32, 9.2, 9.8, 10.2], "r²SCAN+rVV10": [-0.56, 0.39, 8.5, 9.2, 9.7], "optB88-vdW": [-0.51, 0.35, 9.0, 9.6, 10.0], "RPBE": [-0.59, 0.38, 8.6, 9.3, 9.8], "bonds_at_the_saddle": "Si–Cl 2.27 Å", "log10_prefactor": 12.6}, {"step": "1/2 W(s) + Si* → 1/2 WSi2(s)", "times": "2", "reaction_energy_eV": {"rev-vdW-DF2": -0.52, "r²SCAN+rVV10": -0.62, "optB88-vdW": -0.48, "RPBE": -0.51}}]}, {"dose": "H2", "sum": "7 H2(g) + 12 Cl* + O* → 12 HCl(g) + H2O(g)", "steps": [{"step": "H2(g) → H2*", "times": "7", "rev-vdW-DF2": [-0.06, 0.0, 5.8, 5.7, 5.7], "r²SCAN+rVV10": [-0.06, 0.0, 5.8, 5.7, 5.7], "optB88-vdW": [-0.08, 0.0, 5.8, 5.7, 5.7], "RPBE": [0.02, 0.02, 5.8, 5.7, 5.7]}, {"step": "H2* → 2 H*", "times": "7", "rev-vdW-DF2": [-1.08, 0.65, 3.4, 4.4, 5.1], "r²SCAN+rVV10": [-1.31, 0.6, 3.8, 4.8, 5.4], "optB88-vdW": [-1.08, 0.72, 2.7, 3.8, 4.6], "RPBE": [-1.06, 0.73, 2.5, 3.7, 4.5], "bonds_at_the_saddle": "H–H 0.95 Å", "log10_prefactor": 10.1}, {"step": "Cl* + H* → HCl*", "times": "12", "rev-vdW-DF2": [1.84, 2.05, -8.0, -4.3, -1.7], "r²SCAN+rVV10": [2.06, 2.28, -10.4, -6.3, -3.4], "optB88-vdW": [1.88, 2.12, -8.8, -5.0, -2.3], "RPBE": [1.83, 2.1, -8.6, -4.8, -2.1], "bonds_at_the_saddle": "Cl–H 1.46 Å", "log10_prefactor": 13.7}, {"step": "HCl* → HCl(g)", "times": "12", "rev-vdW-DF2": [0.27, 0.27, 11.5, 11.9, 12.1], "r²SCAN+rVV10": [0.29, 0.29, 11.3, 11.7, 12.0], "optB88-vdW": [0.3, 0.3, 11.2, 11.6, 11.9], "RPBE": [-0.02, 0.0, 13.0, 13.1, 13.1], "log10_prefactor": 14.2}, {"step": "H* + O* → OH*", "rev-vdW-DF2": [0.13, 1.55, -2.8, 0.0, 1.9], "r²SCAN+rVV10": [0.21, 1.77, -5.1, -1.9, 0.3], "optB88-vdW": [0.19, 1.63, -3.6, -0.7, 1.4], "RPBE": [-0.07, 1.6, -3.3, -0.5, 1.6], "bonds_at_the_saddle": "O–H 1.28 Å", "log10_prefactor": 13.6}, {"step": "OH* + H* → H2O*", "rev-vdW-DF2": [1.52, 1.9, -6.9, -3.5, -1.1], "r²SCAN+rVV10": [1.64, 2.06, -8.6, -4.9, -2.3], "optB88-vdW": [1.61, 2.0, -8.0, -4.3, -1.8], "RPBE": [1.53, 2.0, -8.0, -4.4, -1.8], "bonds_at_the_saddle": "O–H 1.27 Å", "log10_prefactor": 13.2}, {"step": "H2O* → H2O(g)", "rev-vdW-DF2": [0.45, 0.45, 11.1, 11.7, 12.1], "r²SCAN+rVV10": [0.59, 0.59, 9.5, 10.4, 11.0], "optB88-vdW": [0.42, 0.42, 11.3, 11.9, 12.3], "RPBE": [0.13, 0.13, 13.0, 13.1, 13.1], "log10_prefactor": 15.6}]}]}, "competing_reactions": {"fastest_steps_of_each_reactant_and_ligand": {"WOCl4*": [{"step": "WOCl4* → WOCl3* + Cl*", "values": "as above"}, {"step": "WOCl4* + Si* → WOCl3* + SiCl*", "rev-vdW-DF2": [-0.62, 0.46, 7.1, 8.0, 8.6], "r²SCAN+rVV10": [-0.84, 0.48, 7.0, 7.9, 8.5], "optB88-vdW": [-0.58, 0.56, 6.1, 7.1, 7.9], "RPBE": [-0.45, 0.6, 5.7, 6.8, 7.6], "bonds_at_the_saddle": "W–Cl 2.50 Å, Cl–Si 2.37 Å", "log10_prefactor": 12.1}, {"step": "WOCl4* → WCl2* + 2 Cl* + O*", "note": "No minimum was found for WCl4*, whose pieces stand for it.", "rev-vdW-DF2": [-2.58, 1.7, 3.6, 5.0], "r²SCAN+rVV10": [-3.05, 0.97, 2.5, 4.3, 5.6], "optB88-vdW": [-2.43, 1.13, 0.8, 2.9, 4.3], "RPBE": [-2.8, 1.24, -0.3, 1.9, 3.6], "bonds_at_the_saddle": "W–O 2.21 Å", "log10_prefactor": 12.8}, {"step": "WOCl4* → WOCl4(g)", "rev-vdW-DF2": [2.32, 2.32, -6.5, -2.4, 0.5], "r²SCAN+rVV10": [2.55, 2.55, -9.0, -4.4, -1.3], "optB88-vdW": [2.41, 2.41, -7.5, -3.2, -0.2], "RPBE": [0.83, 0.83, 9.4, 10.8, 11.7], "log10_prefactor": 18.0}], "SiCl4*": [{"step": "SiCl4* → SiCl4(g)", "rev-vdW-DF2": [0.41, 0.41, 11.9, 12.5, 12.9], "r²SCAN+rVV10": [0.43, 0.43, 11.8, 12.4, 12.7], "optB88-vdW": [0.52, 0.52, 10.8, 11.6, 12.1], "RPBE": [-0.23, 0.0, 13.0, 13.1, 13.1], "log10_prefactor": 16.1}, {"step": "SiCl4* → SiCl3* + Cl*", "values": "as above"}], "H2*": [{"step": "H2* → H2(g)", "rev-vdW-DF2": [0.06, 0.06, 11.3, 11.2, 11.2], "r²SCAN+rVV10": [0.06, 0.06, 11.4, 11.3, 11.2], "optB88-vdW": [0.08, 0.08, 11.1, 11.1, 11.1], "RPBE": [-0.02, 0.0, 12.2, 12.0, 11.8], "log10_prefactor": 11.8}, {"step": "H2* → 2 H*", "values": "as above"}, {"step": "H2* + O* → OH* + H*", "rev-vdW-DF2": [-0.95, 0.72, 2.0, 3.2, 4.1], "r²SCAN+rVV10": [-1.1, 0.71, 2.1, 3.3, 4.2], "optB88-vdW": [-0.89, 0.81, 1.1, 2.5, 3.5], "RPBE": [-1.13, 0.83, 0.9, 2.3, 3.3], "bonds_at_the_saddle": "H–H 0.95 Å, H–O 1.34 Å", "log10_prefactor": 9.6}]}, "the_precursor_alone": {"about": "One dose and purge of the precursor on the clean face at 400 °C, in rev-vdW-DF2's simulation.", "gases_given_off_less_taken_up_per_nm2": {"WOCl4(g)": -18, "WOCl3(g)": 13, "SiCl2(g)": 6.7, "SiCl4(g)": 3.3, "WCl4(g)": 0.6, "WO2Cl2(g)": 0.48}, "left_on_each_nm2": {"O*": 4.2, "Cl*": 3.6}, "doubt": "For its gases to leave at 400 °C, the model's crowding has to weaken their binding: WCl4's by at least 2.9 eV. On a real face they may stay, or react in another way.", "one_of_its_routes": "WOCl4(g) → WOCl3(g) + Cl*", "steps": [{"step": "WOCl4(g) → WOCl4*", "values": "as above"}, {"step": "WOCl4* → WOCl3* + Cl*", "values": "as above"}, {"step": "WOCl3* → WOCl3(g)", "rev-vdW-DF2": [3.08, 3.08, -12.4, -6.8, -3.0], "r²SCAN+rVV10": [3.3, 3.3, -14.7, -8.8, -4.6], "optB88-vdW": [3.04, 3.04, -11.9, -6.5, -2.7], "RPBE": [1.39, 1.39, 5.7, 8.1, 9.7], "log10_prefactor": 20.3}]}, "by_thermodynamics": {"about": "Each reactant's most favourable overall reaction by itself or with the film, whatever its rate, among the calculated solids and this network's gases, by rev-vdW-DF2's free energy at 300 °C.", "WOCl4": {"reaction": "3/4 WSi2(s) + WOCl4(g) → 1/2 SiO2(s) + 7/4 W(s) + SiCl4(g)", "electronic energy, and free energy at 200, 300 and 400 °C with each gas at 1 bar, in eV": {"rev-vdW-DF2": [-2.84, -2.66, -2.63, -2.59], "r²SCAN+rVV10": [-3.29, -3.11, -3.08, -3.04], "optB88-vdW": [-3.0, -2.83, -2.79, -2.76], "RPBE": [-2.39, -2.21, -2.18, -2.15]}, "agreement": "The functionals agree on the sign at 300 °C, where they differ by up to 0.90 eV, or 34% of its mean size."}, "SiCl4": "none", "H2": "none"}, "decomposition_in_the_gas": {"method": "Single points in Gaussian bases in our DFT code, on PBE0-D3(BJ) structures, for the single steps that a search with the learned potential OrbMol-v2 found likeliest. Saddles have transition-state theory's rates, and bonds that break without one a ceiling, from rejoining at every collision. The rates are for 10 Pa of the vapour in 100 Pa of N2, and are forward ones alone, so less is lost where the products rejoin. Surfaces, chains and routes of several steps aren't counted, and can be far faster. Against 5 measured rates of silanes' and aluminium alkyls' eliminations at high pressure, the rates were off by a mean factor of 18.1 in ωB97M-V, 19.8 in PBE0-D3(BJ) and 86.0 in r²SCAN-D4. As free-energy barriers, in ωB97M-V, 8 differences between them of over 0.2 eV (0.68 on average) were 29% off, and 100% had the right sign. So ωB97M-V missed our pass mark (tenfold, with differences under 50% off and 85% right in sign). No transition metal's rate was checked, nor the slowing at low pressure. These rates aren't in the simulation.", "WOCl4": {"fastest_at_400_°C": "WOCl4 → WOCl3 + Cl", "log10 of a ceiling on the calculated channels' forward rate per second at 200, 300 and 400 °C": {"ωB97M-V": [-11.9, -7.3, -4.2], "PBE0-D3(BJ)": [-13.7, -8.6, -5.3], "r²SCAN-D4": [-15.8, -10.2, -6.5], "ωB97M(2)": [-13.5, -8.5, -5.1], "CCSD(T)": [-12.6, -7.8, -4.6]}}, "SiCl4": {"fastest_at_400_°C": "SiCl4 → SiCl3 + Cl", "log10 of a ceiling on the calculated channels' forward rate per second at 200, 300 and 400 °C": {"ωB97M-V": [-33.7, -25.2, -19.3], "PBE0-D3(BJ)": [-31.8, -23.6, -18.0], "r²SCAN-D4": [-31.6, -23.5, -17.9], "ωB97M(2)": [-33.3, -24.9, -19.1], "CCSD(T)": [-32.7, -24.4, -18.6]}}, "H2": {"fastest_at_400_°C": "H2 → 2 H", "log10 of a ceiling on the calculated channels' forward rate per second at 200, 300 and 400 °C": {"ωB97M-V": [-39.8, -31.6, -25.8], "PBE0-D3(BJ)": [-38.0, -30.1, -24.5], "r²SCAN-D4": [-39.4, -31.3, -25.6], "ωB97M(2)": [-39.8, -31.6, -25.8], "CCSD(T)": [-40.2, -31.9, -26.1]}}}}, "simulated_growth": {"about": "Simulated every 25 °C. Growth is the metal's atoms a nm² in the last cycle, and counts from 0.15. It's unlimited, as in chemical vapour deposition, if it's over 30 or if a dose of the precursor by itself still deposits over a quarter as much after 200 to 1,900 s of it, on the shared steps, which lack any traps or routes that this cycle's add. That deposit may then still be changing, by tenfold or more. What one reactant deposits otherwise is named at about that share, and etching is a net loss of the metal. Such rates assume an endless supply of gas. Self-limited growth needn't be saturated, since the cycle may clear the residues that stop a reactant by itself. A window is where growth is self-limited, the metal's share of the deposit is within 9 at.% of the film's, the precursor doesn't go on depositing with its residues, and no foreign solid is named. One is named only if it's favoured at the end of every dose (in unlimited growth, of the precursor's), among the elements and the incomplete set of compounds, nearly all binary, that were calculated. The face also has to hold over one atom a nm² of each of its foreign elements, even if only in whole ligands, so a solid may be favoured within a window too. Of several, the one that gains most for each of its atoms is named, though another may be more stable. Where the cycles swing, and no solid passes that test in all of them, one that passes it in over half of them is named. All four functionals put every checked deposition from a halide, a carbonyl or RuO4 too far uphill, by about half of its enthalpy's mean size, so a lack of growth, or etching, may be false even where they agree.", "doubt": "WOCl3 leaves as fast as its vapour pressure in the model allows at 150 °C in optB88-vdW. That rate is an upper bound, and the pressure can be several powers of ten off, so any etching, onset or end of growth there is unsure. Up to 400 °C the film is etched as WOCl3 in only some functionals (325 to 400 °C in rev-vdW-DF2; 375 to 400 °C in optB88-vdW), so that may be their error. Near or below the simulated amounts of O*, DFT's layers rebuild the face or react, so their saturation is unsure, and a real face may go on reacting.", "rev-vdW-DF2": {"outcomes": {"50 to 150 °C": "no growth of WSi2, with solid SiO2 favoured", "175 to 200 °C": "no growth of WSi2", "225 °C": "no growth of WSi2, with solid SiO2 favoured", "250 to 300 °C": "no growth of WSi2", "325 to 450 °C": "etching", "475 to 650 °C": "etching; a dose converts or removes nearly all of the main solid within reach, so the amounts may depend on that assumed depth"}, "°C": [100, 150, 200, 250, 300, 350, 400], "W in a cycle": [0, 0.0097, 0, -0.031, -0.087, -0.39, -1.1], "Si in a cycle": [0, -0.025, 0, -0.062, -0.17, -0.77, -2.1], "W from the precursor alone": [0.0052, 0, 0, 0, "etches all within reach", "etches all within reach", "etches all within reach"], "still_changing_in_the_last_cycle": "150 °C", "where_the_film_loses_almost_only_Si,_which_can't_last": "125 °C", "earlier_cycles_that_did_grow_where_the_last_doesn't,_if_ten_or_more": {"175 °C": 16}, "at_300_°C_where_the_cycles_give_no_growth": {"left_on_each_nm2": {"O*": 7.8, "Cl*": 2.0, "H*": 1.9, "SiCl3*": 0.12}}}, "r²SCAN+rVV10": {"outcomes": {"50 to 600 °C": "no growth of WSi2, with solid SiO2 favoured", "625 to 650 °C": "etching, with solid SiO2 favoured; a dose converts or removes nearly all of the main solid within reach, so the amounts may depend on that assumed depth"}, "°C": [100, 150, 200, 250, 300, 350, 400], "W in a cycle": [0, 0, 0, 0, 0, 0, 0], "Si in a cycle": [0, -0.0055, -0.0052, -0.017, -0.056, 0, 0], "W from the precursor alone": [0, 0, 0, 0, 0, 0, -0.3], "still_changing_in_the_last_cycle": "150, 275 to 300, 425 and 600 °C", "where_the_film_loses_almost_only_Si,_which_can't_last": "200 to 250 °C", "where_the_layer_swings_from_cycle_to_cycle_so_that_the_last_ones'_mean_is_given": "625 to 650 °C", "at_400_°C_where_the_cycles_give_no_growth": {"left_on_each_nm2": {"O*": 16, "H*": 1.1}, "most_limiting_step": "None was found within a few cycles, but making WOCl3* → WCl3* + O* ten times faster both ways helps later. Over the last 20 of 200 more cycles the mean growth is 3.2e-05 with that haste, and -9.7e-08 without. No other step was followed so long."}}, "optB88-vdW": {"outcomes": {"50 to 150 °C": "no growth of WSi2, with solid SiO2 favoured", "175 °C": "no growth of WSi2, with solid WCl4 favoured", "200 to 225 °C": "no growth of WSi2, with solid WCl2 favoured", "250 to 350 °C": "no growth of WSi2", "375 °C": "etching, with solid SiO2 favoured", "400 to 425 °C": "etching", "450 to 650 °C": "etching; a dose converts or removes nearly all of the main solid within reach, so the amounts may depend on that assumed depth"}, "°C": [100, 150, 200, 250, 300, 350, 400], "W in a cycle": [0, 0.053, 0, 0, -0.017, -0.12, -0.89], "Si in a cycle": [0, -0.1, 0, 0, -0.035, -0.24, -1.8], "W from the precursor alone": [0, 0.013, 0, 0, 0, "etches all within reach", "etches all within reach"], "still_changing_in_the_last_cycle": "150 °C", "where_the_layer_swings_from_cycle_to_cycle_so_that_the_last_ones'_mean_is_given": "475 °C", "at_350_°C_where_the_cycles_give_no_growth": {"left_on_each_nm2": {"O*": 12, "H*": 1.4, "Cl*": 0.46, "SiCl3*": 0.12}}}, "RPBE": {"outcomes": {"50 to 300 °C": "no growth of WSi2, with solid SiO2 favoured", "325 to 500 °C": "no growth of WSi2", "525 to 650 °C": "self-limited growth, off the film's composition"}, "°C": [100, 150, 200, 250, 300, 350, 400], "W in a cycle": [0, 0, 0, 0, 0.026, 0, 0.017], "Si in a cycle": [0, 0, 0, -0.014, -0.07, 0, 0], "W from the precursor alone": [0, 0, 0, 0, 0.019, 0, -0.0064], "still_changing_in_the_last_cycle": "325 °C", "earlier_cycles_that_did_grow_where_the_last_doesn't,_if_ten_or_more": {"350 °C": 20, "375 °C": 22, "400 °C": 16}, "at_400_°C_where_the_cycles_give_no_growth": {"left_on_each_nm2": {"O*": 6.3, "Cl*": 2.1, "H*": 0.41}, "most_limiting_step": "The face is still slowly filling with O, of which the doses remove less than they bring."}}, "rev-vdW-DF2, if every adsorbate crowds every other": {"50 to 250 °C": "no growth of WSi2, with solid SiO2 favoured", "275 °C": "no growth of WSi2", "300 to 425 °C": "etching", "450 to 650 °C": "etching; a dose converts or removes nearly all of the main solid within reach, so the amounts may depend on that assumed depth"}, "rev-vdW-DF2, if a metal atom can join or leave the film with one halogen, as at a kink": {"50 to 250 °C": "no growth of WSi2, with solid SiO2 favoured", "275 to 300 °C": "no growth of WSi2", "325 to 450 °C": "etching", "475 to 650 °C": "etching; a dose converts or removes nearly all of the main solid within reach, so the amounts may depend on that assumed depth"}}, "one_simulated_cycle": {"about": "Cycle 89 of rev-vdW-DF2's simulation at 400 °C, on each nm². Only the largest amounts are given.", "doses": [{"dose": "WOCl4", "gases_given_off_less_taken_up": {"WOCl4(g)": -14, "WOCl3(g)": 14, "SiCl4(g)": 2.1, "WCl4(g)": 1.3, "WO2Cl2(g)": 0.22, "HCl(g)": 0.2, "SiCl2(g)": 0.0052}, "left_after_its_purge": {"Cl*": 4.5, "O*": 2.2, "WCl3*": 0.12}, "change_in_solids": {"WSi2(s)": -1.1, "W(s)": -0.068}}, {"dose": "SiCl4", "gases_given_off_less_taken_up": {"WO2Cl2(g)": 0.052, "WOCl3(g)": 0.024}, "left_after_its_purge": {"Cl*": 4.5, "O*": 2.0, "WCl3*": 0.064}, "change_in_solids": {}}, {"dose": "H2", "gases_given_off_less_taken_up": {"HCl(g)": 1.1, "H2(g)": -0.64}, "left_after_its_purge": {"Cl*": 3.6, "O*": 2.0, "H*": 0.2}, "change_in_solids": {"W(s)": 0.084}}]}, "simulated_window_up_to_400_°C": {"rev-vdW-DF2": "none", "r²SCAN+rVV10": "none", "optB88-vdW": "none", "RPBE": "none", "agreement": "No functional has one.", "rev-vdW-DF2, if every adsorbate crowds every other": "none", "rev-vdW-DF2, if a metal atom can join or leave the film with one halogen, as at a kink": "none"}}